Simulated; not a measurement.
{"subject": "Diffusion of one Ag adatom on Zr(0001)", "series": ["Adatoms on Zr(0001), in which the adatom changes", "Ag adatoms on metals' close-packed faces, in which the substrate's metal changes"], "substrate": "The cell has Zr₆₄ and one adatom, in 12.74 × 12.74 Å at 60°, and is 22.8 Å high. It was cut from the hcp crystal (a = 3.185 Å in PBEsol, and r²SCAN+rVV10's c/a of 1.589), with close-packed rows along x, and its lowest 32 atoms are held. The clean slab was relaxed in each semilocal method, also from one random shake, which found nothing lower by over 0.02 eV. No other reconstruction was tried, whatever the real face does.", "method": {"PBEsol": "Plane-wave PAW in the DFT code, with a cutoff of 420 eV (the middle of a smooth one), 3 × 3 k-points centred on Γ, Gaussian smearing of 0.15 eV extrapolated to zero, and a dipole correction. Sites and saddles were run without spin, unless a test of each found a lower magnetic state. Each site and saddle is converged to 0.03 eV/Å on DFT's own forces, and each saddle's DFT curvature along its path is negative or nearly zero, unless a doubt says otherwise. Forces had an SCF tolerance of 1e-6 eV an atom, which is looser than the default. Each energy had the default, and the program's search for lower electronic states. In a magnetic slab that search keeps the order of the slab's moments.", "r²SCAN+rVV10": "Converged in the same way at its own lattice constant (+1.5%), with a cutoff of 450 eV. Its points began at PBEsol's, and it had no search of its own for other sites or paths.", "RPBE": "Converged in the same way at its own lattice constant (+2.4%), with a cutoff of 420 eV. Its points began at PBEsol's, and it had no search of its own for other sites or paths.", "search": "The learned potential PET-MAD-S v1.6.0 and then PET-OMAD-S v1.0.0, corrected to this case's 13 PBEsol points, proposed the structures. From 6 unlike places it found 2 sites and traced 2 paths between sites, and 5 exchanges with one surface atom, of which DFT followed the lowest if it came within about 0.6 eV of the hops. Every energy here is DFT's, but which sites a saddle joins, and the stability of each point in other directions, rest on that corrected potential. An exchange that DFT didn't follow can still end far below the adatom's lowest site.", "left_out": "The energies have no zero-point or thermal part, and no spin–orbit coupling. The cell is neutral, and the surface has no defects but those named."}, "known_errors": ["Against 87 measured barriers on flat faces, mostly of metals, r²SCAN+rVV10's median error is 26% (0.08 eV), more often too high than too low, which misses our mark of 20%. Between cases that share an adatom or a substrate and differ by over 0.1 eV, it has the right order in 169 of 186 pairs, with a mean error of 47% of the mean difference. The measurements have errors too, and those of different laboratories sometimes differ severalfold. On the 67 that all three have, the median errors are 25% in r²SCAN+rVV10, 26% in PBEsol and 19% in RPBE.", "Against 26 measured adsorption energies of metal atoms, nearly all on metals, r²SCAN+rVV10's median error is 26% (0.53 eV; always guessing the measured median gives 15%), and it binds too strongly in 21. That misses our mark of 10%.", "A harder search from other starts, begun on another potential, was made for 24 random cases of this sort. It changed none of 31 barriers by over 0.03 eV, and 2 more had a value in only one of the searches. Rearranged structures are only met by chance, and it met one over 0.1 eV below the usual search's lowest in 1 of those cases. In one its lowest site was 1.6 eV (20%) higher.", "In 15 random cases on flat metals, two more layers with a finer k-mesh and more vacuum changed barriers by a mean of 0.01 eV (2% of their mean size) and at most 0.03 eV, and adsorption energies by a mean of 0.04 eV (1% or less of their mean size) and at most 0.14 eV. In 1 case the larger cell gave no barrier. In one more the two cells' lowest sites were unlike structures, 2.8 eV apart.", "In 11 random cases on flat metals, a wider cell changed barriers by a mean of 0.01 eV (3% of their mean size) and at most 0.07 eV, and adsorption energies by a mean of 0.04 eV (1% of their mean size) and at most 0.11 eV. In one more the two cells' lowest sites were unlike structures, 1.1 eV apart."], "meanings": "An adsorption energy is from the clean slab and the free atom, and is negative where the atom binds. A barrier for hopping is the highest saddle on the lowest route that was found from the adatom's lowest site to a copy of it, less that site's energy. A structure counts as rearranged, and not as a site, if an atom of the slab has left its place, or if the adatom lies over 2 Å below where it would touch the slab from above (by covalent radii).", "doubts": ["Some of these results are doubtful; see the notes after them."], "energies_eV": {"barrier for hopping, in the easiest direction": {"PBEsol": 0.051, "r²SCAN+rVV10": 0.065, "RPBE": 0.062}, "adsorption energy": {"PBEsol": -3.251, "r²SCAN+rVV10": -3.159, "RPBE": -2.479}}, "agreement_between_methods": ["The barrier for hopping spans 0.014 eV among these 3 methods, or 24% of their mean size.", "The adsorption energy spans 0.772 eV among these 3 methods, or 26% of their mean size.", "They agree on the sign of each energy that more than one of them gives."], "rates_per_second": {"about": "At 25, 100, 250 and 400 °C, for crossing one copy of that saddle from the site that its barrier counts from, by transition-state theory with no tunnelling or recrossing. Every method takes PBEsol's prefactors, which treat the adatom alone, on a held slab, as a quantum harmonic oscillator. The prefactors haven't been checked against measurements, and an error of 0.1 eV in a barrier changes a rate 49-fold at 25 °C and 5.6-fold at 400 °C.", "hopping, in the easiest direction": {"prefactor": "1.4e12, 1.4e12, 1.4e12, 1.4e12 (from vibrations of 1.7, 1.7 and 3.5 THz at the site, and 2.2 and 3.5 THz across the saddle)", "note": "The barrier is under 3 kT from 25 °C in PBEsol, r²SCAN+rVV10 and RPBE. The motion is then no longer by separate hops, and the rate is only a scale.", "PBEsol": "1.9e11, 2.8e11, 4.4e11, 5.7e11", "r²SCAN+rVV10": "1.1e11, 1.8e11, 3.2e11, 4.4e11", "RPBE": "1.2e11, 2.0e11, 3.4e11, 4.7e11", "fastest_over_slowest": "1.7, 1.5, 1.4, 1.3"}}, "routes_in_PBEsol": {"barrier for hopping, in the easiest direction": "Routes of this height span the whole plane. On the corrected potential one of them has 2 moves, of 1.8 and 1.8 Å, and advances by (1.6, 2.8) Å."}, "sites_and_saddles_in_PBEsol": {"lowest site": {"place": "an fcc hollow (above no atom of the second layer)", "nearest_neighbours_A": "3 Zr at 2.84", "height_over_the_clean_slab's_outermost_atom_A": 2.08, "most_displaced_atom_of_the_slab": "Zr, by 0.08 Å", "adatom's_Hirshfeld_moment_muB": 0.0, "change_in_the_work_function_eV": -0.07, "atoms_around_the_adatom_A": "Ag 0.00 0.00 0.00; Zr 1.64 0.95 -2.12; Zr -0.01 -1.89 -2.12; Zr -1.64 0.95 -2.11; Zr 3.16 -1.82 -2.01; Zr -0.01 3.66 -2.01; Zr -3.17 -1.83 -2.01"}, "saddle of the hop": {"energy_over_the_lowest_site_eV": 0.051, "place": "0.3 Å from a bridge", "nearest_neighbours_A": "2 Zr at 2.78, 1 Zr at 3.08", "height_over_the_clean_slab's_outermost_atom_A": 2.09, "most_displaced_atom_of_the_slab": "Zr, by 0.15 Å", "adatom's_Hirshfeld_moment_muB": 0.0, "change_in_the_work_function_eV": -0.07, "adatom's_rough_share_of_the_motion_along_the_path": 0.91, "atoms_around_the_adatom_A": "Ag 0.00 0.00 0.00; Zr 1.10 -1.32 -2.19; Zr -0.60 1.62 -2.19; Zr -2.05 -1.18 -1.98; Zr 2.58 1.49 -1.98; Zr -0.53 -4.01 -2.05; Zr -3.74 1.55 -2.06; Zr -0.55 -0.31 -4.53"}, "other site 1": {"energy_over_the_lowest_site_eV": 0.045, "place": "an hcp hollow (above an atom of the second layer)", "nearest_neighbours_A": "1 Zr at 2.83, 1 Zr at 2.85, 1 Zr at 2.86", "height_over_the_clean_slab's_outermost_atom_A": 2.13, "most_displaced_atom_of_the_slab": "Zr, by 0.07 Å", "adatom's_Hirshfeld_moment_muB": 0.0, "change_in_the_work_function_eV": -0.06, "atoms_around_the_adatom_A": "Ag 0.00 0.00 0.00; Zr 1.56 -0.94 -2.17; Zr -0.07 1.87 -2.15; Zr -1.67 -0.92 -2.14; Zr 3.12 1.84 -2.07; Zr -0.06 -3.67 -2.07"}}, "clean_surface": {"work_function_eV": {"PBEsol": 4.28, "r²SCAN+rVV10": 4.06, "RPBE": 4.03}, "top_layer's_d_band_centre_from_the_Fermi_level_eV": {"PBEsol": {"Zr": 1.35}}, "largest_Hirshfeld_moment_of_an_atom_muB": {"PBEsol": 0.0, "r²SCAN+rVV10": 1.06, "RPBE": 0.62}}, "free_atom": {"moment_muB": {"PBEsol": 1.0, "r²SCAN+rVV10": 1.0, "RPBE": 1.0}}, "notes_on_the_results": {"doubts": ["For the lowest site, saddle of the hop, other site 1 and clean slab, the program warned in RPBE that it couldn't confirm the electronic state as the lowest.", "The clean slab is magnetic in r²SCAN+rVV10 (up to 1.06 μB on an atom) and RPBE (up to 0.62 μB on an atom), but not in PBEsol. That magnetism may be an error of the functional, which its values then carry."]}, "run_times": ["r²SCAN+rVV10 relaxation of a bulk metal in the DFT code (2 atoms): 15 s on 8 vCPUs (AMD EPYC).", "r²SCAN+rVV10 relaxation of a clean slab (64 atoms): 4,417 s on 16 vCPUs (AMD EPYC).", "PBEsol relaxation of a bulk metal in the DFT code (2 atoms): 10 s on 8 vCPUs (AMD EPYC).", "PBEsol relaxation of a clean slab, 2 runs (64 atoms): 70 to 541 s each on 16 vCPUs (AMD EPYC).", "search for sites and paths on the learned potential PET-MAD-S v1.6.0 (65 atoms): 334 s on 8 vCPUs (AMD EPYC).", "PBEsol single points that steer the search in the DFT code, 2 runs (65 atoms): 11 to 15 s each on one H100.", "search for sites and paths on the learned potential PET-OMAD-S v1.0.0, corrected to the DFT points so far, 2 runs (65 atoms): 69 to 324 s each on 8 vCPUs (AMD EPYC, Intel Xeon).", "PBEsol points that settle a minimum, and its search for lower states, in the DFT code, 2 runs (65 atoms): 38 to 42 s each on one H100.", "PBEsol points that settle a saddle, and its search for lower states, in the DFT code (65 atoms): 51 s on one H100.", "PBEsol single point of a clean slab, with the search for lower states, in the DFT code (64 atoms): 431 s on 16 vCPUs (AMD EPYC).", "PBEsol states of a free atom in the DFT code (1 atoms): 9 s on 8 vCPUs (AMD EPYC).", "PBEsol single points for the adatom's vibrations in the DFT code, 2 runs (65 atoms): 24 to 27 s each on one H100.", "r²SCAN+rVV10 single point of a clean slab, with the search for lower states, in the DFT code (64 atoms): 990 s on 16 vCPUs (AMD EPYC).", "r²SCAN+rVV10 states of a free atom in the DFT code (1 atoms): 28 s on 8 vCPUs (AMD EPYC).", "r²SCAN+rVV10 points that settle a minimum, and its search for lower states, in the DFT code, 2 runs (65 atoms): 45 to 72 s each on one H100.", "r²SCAN+rVV10 points that settle a saddle, and its search for lower states, in the DFT code (65 atoms): 92 s on one H100.", "RPBE relaxation of a bulk metal in the DFT code (2 atoms): 9 s on 8 vCPUs (AMD EPYC).", "RPBE relaxation of a clean slab, 2 runs (64 atoms): 153 to 916 s each on 16 vCPUs (Intel Xeon).", "RPBE single point of a clean slab, with the search for lower states, in the DFT code (64 atoms): 1,692 s on 16 vCPUs (Intel Xeon).", "RPBE states of a free atom in the DFT code (1 atoms): 10 s on 8 vCPUs (AMD EPYC).", "RPBE points that settle a minimum, and its search for lower states, in the DFT code, 2 runs (65 atoms): 45 to 58 s each on one H100.", "RPBE points that settle a saddle, and its search for lower states, in the DFT code (65 atoms): 55 s on one H100."]}